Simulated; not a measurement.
{"formula": "ZnInGaO4", "space_group": "R3m", "property": "point defect", "of": {"defect": "Sb on In's site"}, "method": {"name": "HSE06 supercell at one k-point, with the atoms relaxed from where r²SCAN left them after a search in PBEsol, and corrected for its size, with r²SCAN's changes of energy in a larger supercell of 175 atoms", "program": "VASP 6.6.1, with our DFT code for the band gap and the permittivities, and pydefect 0.10.1 for the correction", "known_error": "This sort of defect wasn't checked systematically, but donors' levels deeper than 0.1 eV were 0.3 eV from measured ones on average, and anion vacancies' 0.5 eV; those tests had no larger supercell and no relaxation in the hybrid. This method failed a later check on impurities of many sorts, though it would have passed without the cases in Ge. It missed 11 of 52 measured levels, and we allowed at most a fifth. With each missed one put at a band edge, it was off by 17% of the gap on average, and a guess of mid-gap by 24%. That leaves out 54 more, which it hadn't settled or hadn't been run for. Of the 33 in hosts other than Ge it missed 2, and was off by 9%, against that guess's 24%."}, "notes": ["Charges from +2 to 0 were calculated, in a supercell of 63 atoms whose images lie 9.9 Å apart. There, at one mean-value k-point, away from Γ, VASP relaxed 13 defect structures with PBEsol, and then, with r²SCAN, the best at each charge that the defect held. A relaxation stops, often at its first step in the second functional, once it is predicted to gain under 4 meV more in the first or 8 meV in the second, and that gain is counted. One that runs out of steps may have up to 50 meV left. The size correction (after Kumagai and Oba) uses a static permittivity of 9.4 to 13.0 by axis.", "Only the nearest neighbours are listed, so longer bonds may be left out.", "The remaining notes are on the crystal's structure and ground state.", "The gap of an oxide of Zn, Cd, In or tetravalent Sn in r²SCAN is often half the real one."], "caution": "Some of these results are doubtful; see the notes after them.", "values": {"host_band_gap_eV": 3.03, "stable_charges": null, "transition_levels": [{"charges": "+2/+1", "above_valence_band_eV": null, "below_conduction_band_eV": null}, {"charges": "+1/0", "above_valence_band_eV": null, "below_conduction_band_eV": null}]}, "structure": {"cell": {"a": 3.311, "c": 25.764}, "sites": [["Zn", "3a", 0, 0, 0], ["In", "3a", 0, 0, 0.2157], ["Ga", "3a", 0, 0, 0.4316], ["O", "3a", 0, 0, 0.0977], ["O", "3a", 0, 0, 0.3553], ["O", "3a", 0, 0, 0.5074], ["O", "3a", 0, 0, 0.9235]], "relaxed_in": "r²SCAN", "starting_structure": "a calculated one from the Materials Project"}, "ground_state": {"method": "r²SCAN", "program": "our DFT code", "energy_above_hull_meV_per_atom": 22, "magnetic_order": "none"}, "notes_on_the_results": {"notes": ["VASP then relaxed the perfect cell and three of the defect's structures in HSE06, on the same lattice. The perfect cell's atoms moved by up to 0.02 Å, which gained 0.02 eV, and the defect's structures were given the same moves beforehand. The valence-band top is the perfect cell's highest level, moved by r²SCAN's step from its k-point to the true top. The gap of 3.03 eV is HSE06's by our DFT code on r²SCAN's structure, plus the 0.02 eV by which relaxing widened it at the cell's k-point.", "With r²SCAN, VASP also relaxed the states that are stable or nearly so in a larger supercell, of 175 atoms whose images lie 12.8 Å apart, and corrected them likewise. That changed their energies by −0.03 eV at +2 and −0.03 eV at 0. HSE06 wasn't run in that cell, and its energies at those charges are given the same changes.", "As the Fermi level rises through the gap, the defect's charge seems to go from +2 to +1, then 0. (+2/+1) isn't settled: at a charge of +1, the search for a trapped electron found only one that has at most a quarter of its orbital on any one atom, and whose depth this method can't give. Such a carrier can still be a small polaron that one atom shares with its neighbours. By r²SCAN or r²SCAN+rVV10, with the self-interaction taken out, most that we examined had over two thirds of their orbital on seven atoms. (+1/0) isn't settled: at a charge of +1, the search for a trapped electron found only one that has at most a quarter of its orbital on any one atom, and whose depth this method can't give. It isn't known whether the defect can turn negative.", "Counting from the valence-band top, the study from r²SCAN's energies, in HSE06's gap of 3.01 eV on r²SCAN's structure, has (+2/+1) not settled; (+1/0) not settled. Not all of that study's levels are settled.", "At a charge of +2, it has 6 O at 2.01 Å, where In had 6 O at 2.18 Å.", "The defect's own relaxation in HSE06 gained 0.02 eV at +2, 0.01 eV at +1 and 0.01 eV at 0.", "These further numbers aren't settled. By HSE06's own states, at +2, +1 and 0, the metastable (+1/0) lies 0.19 eV below the conduction-band bottom, (+2/0) lies 0.05 eV below the conduction-band bottom and (+2/+1) lies 0.09 eV inside the conduction band. The energy of an electron in a wide orbital depends on the cell. At its one k-point, the perfect crystal's lowest empty level lies 0.98 eV above the conduction-band bottom, and the electron gains up to 0.18 eV by exchange with itself.", "HSE06 often makes so wide a gap too narrow, by a few tenths of an eV or, in the widest, by over 2 eV, so levels may lie further from one edge or both than is given, and one just inside the true gap may be missed.", "This defect has settled charges or levels only in r²SCAN, so no other functional confirms them.", "Across a series of dopants on In's site in this crystal, r²SCAN, HSE06 and DD-RSH-CAM only partly agree on the trend of the levels that all three give as values. Among 10 dopants, 23 pairs of those levels have the same charges and lie at least 5% of the gap apart in some functional, and all three put 18 of these pairs in the same order. That leaves out any level that one of them doesn't settle, on which they may agree less. On whether a dopant can turn positive, negative, both or neither anywhere in the gap, they agree for 10 of the 11 whose stable charges all three give."]}, "run_times": {"this_property": ["Our DFT code, r²SCAN single point (7 atoms, 121 k-points): 4 s on 4 vCPUs (AMD EPYC).", "Our DFT code, HSE06 single point with band energies (7 atoms, 121 k-points, bands at 3 k-points): 31 s on 16 vCPUs (AMD EPYC).", "Our DFT code, r²SCAN single point with band energies (7 atoms, 432 k-points, bands at 4 k-points): 5 s on 4 vCPUs (AMD EPYC).", "Our DFT code, r²SCAN DFPT Γ-point phonons, permittivity and Born charges with their ground state (7 atoms, 256 k-points, further k-points of its own for the field's response): 15 s on 16 vCPUs (AMD EPYC).", "pydefect, finite-size charge corrections, 14 runs: 2 to 3 s each on 4 vCPUs (Intel Xeon), summing to 29 s.", "Its runs, timed or not, include those on the perfect crystal, and the semilocal search for the defect's structures."]}}